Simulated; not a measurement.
{"formula": "Cs2Ag2Ni(SCN)6·2H2O", "space_group": "P2_1/c", "property": "effective masses", "method": {"name": "r²SCAN+rVV10 without spin–orbit coupling or phonons, as the bare bands' conductivity masses, averaged over each edge's carriers at 300 K", "program": "The DFT code and BoltzTraP2 26.3.1"}, "notes": ["A carrier's mass is the harmonic mean over directions.", "The distance to the next band is the least at one k-point, among the states within 0.1 eV of the edge.", "A density-of-states mass is that of one band with both spins which would hold as many carriers.", "The moments are held in their order, which a real crystal may have lost at 300 K. Another order, even of nearly the same energy, can halve or double a heavy mass.", "Values are capped at 50 mₑ. A heavier mass is only rough, and the interpolation's noise can make it far too light.", "Coordinates of k are in the reciprocal axes of the conventional cell.", "The remaining notes are on the crystal's structure and ground state.", "Without a U, the gap in r²SCAN+rVV10 of a compound with moments on an open d shell can be several times too narrow.", "r²SCAN+rVV10 can choose the wrong magnetic order, or give one to a crystal that really has none."], "caution": "Some of these results are doubtful; see the notes after them.", "values": {"electron_mass_mₑ": "over 50", "electron_masses_by_direction_mₑ": {"at 4° from the normal to the ab plane": 28, "at 4° from a": "over 50", "along b": "over 50"}, "electron_density_of_states_mass_mₑ": 8.9, "effective_density_of_conduction_states_at_300_K_per_cm3": 6.6e+20, "conduction_bottom_at": "Γ", "distance_to_the_next_conduction_band_of_its_spin_eV": 0.0, "distance_to_the_conduction_bottom_of_the_other_spin_eV": 1.07, "hole_mass_mₑ": 2.5, "hole_masses_by_direction_mₑ": {"at 2° from the normal to the ab plane": 1.2, "along b": 3.4, "at 2° from a": 14}, "hole_density_of_states_mass_mₑ": 2.6, "effective_density_of_valence_states_at_300_K_per_cm3": 1e+20, "valence_top_at": "zone-boundary point k = (0.5, 0, 0)", "distance_to_the_next_valence_band_of_its_spin_eV": 0.0, "distance_to_the_valence_top_of_the_other_spin_eV": 0.02}, "structure": {"cell": {"a": 7.309, "b": 19.091, "c": 7.295, "beta": 95.72}, "sites": [["Cs", "4e", 0.2223, 0.1166, 0.4589], ["Ag", "4e", 0.2788, 0.7079, 0.0517], ["Ni", "2a", 0, 0, 0], ["C", "4e", 0.0209, 0.659, 0.6231], ["C", "4e", 0.1916, 0.5451, 0.1542], ["C", "4e", 0.4788, 0.1512, 0.9576], ["O", "4e", 0.274, 0.0166, 0.1136], ["N", "4e", 0.0101, 0.604, 0.5522], ["N", "4e", 0.1002, 0.5182, 0.2571], ["N", "4e", 0.4773, 0.1011, 0.8633], ["H", "4e", 0.3344, 0.0414, 0.0192], ["H", "4e", 0.3454, 0.5265, 0.6364], ["S", "4e", 0.0329, 0.7345, 0.7306], ["S", "4e", 0.3077, 0.5785, 0.9958], ["S", "4e", 0.4744, 0.2194, 0.0935]], "relaxed_in": "r²SCAN+rVV10", "starting_structure": "a calculated one from the Open Quantum Materials Database"}, "ground_state": {"method": "r²SCAN+rVV10", "program": "dft", "energy_above_hull_meV_per_atom": 180, "magnetic_order": "ferromagnetic", "kind_of_order_is_decided_in_this_method": false}, "notes_on_the_results": {"notes": ["Electrons, whose edge lies at Γ: 27.9 mₑ at 4° from the normal to the ab plane, 50.0 at 4° from a and 1300 along b, with a harmonic mean of 53. Their density-of-states mass, that of one band with both spins which would hold as many carriers as all their valleys do, is 8.87 mₑ. At the edge's own wavevector, the next band of its spin lies 0.01 eV higher. Among the states within 0.1 eV of the edge, that vertical distance falls to zero. The other spin's edge lies about 1.07 eV higher.", "The remaining notes are on the crystal's structure and ground state.", "The magnetic order is undecided, since the lowest states are too close to rank with confidence. The spins lie 7.3 Å or more apart and hardly couple, so they would be paramagnetic at all but the lowest temperatures."], "on_the_method": {"known_error": "We have no test on magnets or on bands as narrow as its electrons', whose masses depend strongly on the functional, and whose real carriers often hop as small polarons."}}, "run_times": {"this_property": ["r²SCAN+rVV10 single point with band energies, 7 runs (58 atoms, 48 k-points, spin-polarised): from 55 s (bands at 24 k-points) to 11 min (bands at 173 k-points) on 16 vCPUs, summing to 38 min.", "BoltzTraP2, band interpolation and Boltzmann transport (58 atoms, 16 bands, 326 irreducible k-points): 4 s on 4 vCPUs (Intel Xeon).", "Together these used 10 vCPU-hours."]}}